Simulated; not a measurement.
{"formula": "C2H4F2O6Pb2S2", "space_group": "C2/c", "property": "Bader charges", "method": {"name": "r²SCAN+rVV10, with Bader's analysis of the density", "program": "our DFT code", "known_error": "In our tests on over 100 crystals, our DFT code's and VASP's mean charges of an element differed by 0.01 e in the median, and by about 0.3 e at most, in perchlorates, where our DFT code's match a calculation with all the electrons."}, "notes": ["A Bader charge is not an oxidation state: in a salt it's usually smaller, and in an alloy it also counts how the atoms share the space.", "Our own script averages the atoms' charges, and gives any maximum of the density on a bond between two like atoms of a non-metal or metalloid to those atoms.", "The values leave out spin–orbit coupling.", "The remaining notes are on the crystal's structure and ground state.", "The gap in r²SCAN+rVV10 is typically 20 to 30% too narrow, by our tests.", "With spin–orbit coupling a gap in r²SCAN+rVV10 is usually too narrow, so it needn't be nearer the real one than the gap without."], "structure": {"cell": {"a": 21.542, "b": 4.591, "c": 8.784, "beta": 100.11}, "sites": [["Pb", "8f", 0.1942, 0.0184, 0.352], ["H", "8f", 0.025, 0.2532, 0.6153], ["H", "8f", 0.0288, 0.2532, 0.4139], ["C", "8f", 0.0269, 0.3902, 0.5146], ["O", "8f", 0.0969, 0.2431, 0.1904], ["O", "8f", 0.1024, 0.2481, 0.9156], ["O", "8f", 0.1506, 0.3573, 0.5823], ["S", "8f", 0.1, 0.424, 0.0543], ["F", "8f", 0.2478, 0.4606, 0.8751]], "relaxed_in": "r²SCAN+rVV10", "starting_structure": "a measured one from the Crystallography Open Database"}, "values": {"mean_charges_e": {"Pb": 1.6, "H": 0.1, "C": -0.14, "O": -1.4, "S": 3.35, "F": -0.8}, "mean_basin_volumes_Å3": {"Pb": 20.1, "H": 6.1, "C": 8.7, "O": 15.7, "S": 5.0, "F": 13.7}}, "ground_state": {"method": "r²SCAN+rVV10", "program": "our DFT code", "energy_above_hull_meV_per_atom": 96, "magnetic_order": "none"}, "run_times": {"this_property": ["Our DFT code, r²SCAN+rVV10 single point with Bader charges (36 atoms, 120 k-points): 27 s on 16 vCPUs (AMD EPYC)."]}}